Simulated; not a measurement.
{"material": "Os(0001) on Nb-ended NbB₂(0001) (aluminium diboride structure)", "family": "metal films on borides", "design": {"metal": "Os(0001)", "substrate": "NbB2(0001):Nb"}, "interface": "Os(0001) on Nb-ended NbB₂(0001) (aluminium diboride structure)", "metal_structure": "hcp", "model": "A clean film on a clean face, at 0 K. It is strained to a common cell with at least six of its atoms to a layer, and never to a smaller one or a multiple of that, even where the two lattices match, so it usually meets the face at many different sites. The work of adhesion is the work to part them, or twice the metal's surface energy if that is less. The contact angle follows from it by the Young–Dupré equation.", "method": "r²SCAN+rVV10 with PAW at 450 eV, in the DFT code. The learned potential PET-MAD searched for the face's reconstruction and the film's placing, and DFT relaxed the lowest that it found, with the ceramic's lower half held and the film's outer layers rigid. There is no dipole correction. Each material's crystal and surface energy, and an insulator's band edges, were calculated once beforehand, and aren't among this design's timed runs.", "check_against_measurements": {"summary": "The work of adhesion was compared with published wetting, mostly read at second hand (Samsonov 1973, Passerone 2006 and 2007, and others). Nearly all is of liquid drops, whose works were divided by 0.78, the median ratio of the liquids' measured tensions to the calculated surface energies. On 18 pairs, changes were 1.21 J/m² off, against 1.36 for predicting none. All 18 were calculated to wet fully, though 13 were measured at over 90°, perhaps on oxidised faces. Each value is then twice the metal's surface energy, whatever the substrate. With one disputed pair, Cu on TiB₂, the method is no better than predicting no change. The height is unchecked. Those pairs are all on TiB₂, ZrB₂ and HfB₂, so the other borides are unchecked, as are films of Sb, Bi and compounds.", "properties": {"work of adhesion": {"bar": "missed, with an error in a change of 1.21 J/m² where at most 0.45 was allowed, and 55% of signs right where 80% were needed", "least_change_taken_as_resolved": "1.3 J/m²"}}}, "work_of_adhesion_J_per_m2": 6.2, "work_to_part_J_per_m2": 6.2, "work_to_part_before_sides_relax_J_per_m2": 6.6, "work_to_part_by_PET_MAD_J_per_m2": 5.3, "given_back_as_sides_relax_J_per_m2": {"film": 0.22, "ceramic": 0.18}, "contact_angle_degrees": 45, "metal_surface_energy_J_per_m2": 3.64, "ceramic_surface_energy_mean_of_both_faces_J_per_m2": 3.32, "first_layer_above_highest_ceramic_atom_angstrom": 2.32, "first_layer_to_nearest_ceramic_atom": {"Os–B": {"least_angstrom": 3.93, "mean_angstrom": 4.01, "film_atoms": 9, "film_atoms_near_the_least": 9, "near_means_within_angstrom": 0.35}, "Os–Nb": {"least_angstrom": 2.51, "mean_angstrom": 2.64, "film_atoms": 9, "film_atoms_near_the_least": 9, "near_means_within_angstrom": 0.35}}, "in_the_top_angstrom_of_a_cell_of_the_bare_face": "1 Nb", "area_angstrom2": 58.2, "film_principal_strains": [0.0012, 0.0012], "angle_as_laid_between_film_shortest_in_plane_bond_and_face_shortest_repeat_degrees": 19.1, "k_mesh": [4, 4, 1], "structure_relaxed_by_PET_MAD": {"cell_angstrom": [[-6.199, -5.369, 0.0], [1.55, -8.053, 0.0], [0.0, 0.0, 28.082]], "elements": ["B", "B", "B", "B", "B", "B", "B", "B", "B", "B", "B", "B", "B", "B", "Nb", "Nb", "Nb", "Nb", "Nb", "Nb", "Nb", "B", "B", "B", "B", "B", "B", "B", "B", "B", "B", "B", "B", "B", "B", "Nb", "Nb", "Nb", "Nb", "Nb", "Nb", "Nb", "B", "B", "B", "B", "B", "B", "B", "B", "B", "B", "B", "B", "B", "B", "Nb", "Nb", "Nb", "Nb", "Nb", "Nb", "Nb", "Os", "Os", "Os", "Os", "Os", "Os", "Os", "Os", "Os", "Os", "Os", "Os", "Os", "Os", "Os", "Os", "Os", "Os", "Os", "Os", "Os", "Os", "Os", "Os", "Os", "Os", "Os", "Os", "Os", "Os", "Os", "Os", "Os", "Os", "Os", "Os"], "positions_angstrom": [[-3.1, -8.948, 5.5], [-4.65, -6.264, 5.5], [-1.55, -6.264, 5.5], [-3.1, -3.58, 5.5], [-0.0, -3.58, 5.5], [-0.0, -8.948, 5.5], [-4.65, -11.633, 5.5], [-1.55, -9.843, 5.5], [-3.1, -7.159, 5.5], [0.0, -7.159, 5.5], [-1.55, -4.474, 5.5], [-4.65, -9.843, 5.5], [0.0, -1.79, 5.5], [-4.65, -4.474, 5.5], [-3.1, -10.738, 7.157], [-4.65, -8.054, 7.157], [-1.55, -8.054, 7.157], [-3.1, -5.369, 7.157], [0.0, -5.369, 7.157], [-1.55, -2.685, 7.157], [0.0, -0.0, 7.157], [-3.1, -8.948, 8.788], [-4.65, -6.264, 8.788], [-1.55, -6.264, 8.788], [-3.1, -3.579, 8.788], [0.0, -3.579, 8.788], [0.0, -8.948, 8.788], [-4.65, -11.633, 8.788], [-1.55, -9.843, 8.788], [-3.1, -7.158, 8.788], [0.0, -7.158, 8.788], [-1.55, -4.474, 8.788], [-4.65, -9.843, 8.788], [0.0, -1.79, 8.788], [-4.65, -4.474, 8.788], [-3.1, -10.739, 10.463], [-4.643, -8.049, 10.461], [-1.55, -8.049, 10.463], [-3.103, -5.365, 10.461], [0.001, -5.367, 10.468], [-1.546, -2.683, 10.463], [0.002, -0.004, 10.462], [-3.087, -8.947, 12.128], [-4.648, -6.264, 12.172], [-1.558, -6.252, 12.156], [-3.106, -3.569, 12.127], [0.013, -3.576, 12.154], [-0.004, -8.957, 12.126], [-4.654, -11.645, 12.157], [-1.55, -9.841, 12.157], [-3.096, -7.14, 12.156], [-0.003, -7.155, 12.133], [-1.545, -4.469, 12.132], [-4.647, -9.848, 12.13], [0.015, -1.801, 12.153], [-4.665, -4.479, 12.154], [-3.124, -10.729, 13.734], [-4.559, -8.106, 13.738], [-1.525, -8.033, 13.73], [-3.102, -5.263, 13.738], [0.003, -5.364, 13.727], [-1.546, -2.703, 13.73], [-0.081, -0.057, 13.737], [-2.615, -8.657, 16.084], [-3.088, -6.032, 16.177], [-1.983, -11.31, 16.082], [-0.461, -6.842, 16.054], [-1.051, -4.168, 16.057], [-0.002, -9.446, 16.076], [-4.645, -10.35, 16.055], [-5.242, -7.644, 16.165], [-4.017, -13.027, 16.164], [-1.531, -9.802, 18.238], [-2.016, -7.156, 18.261], [-2.559, -4.464, 18.254], [0.56, -7.993, 18.252], [0.018, -5.329, 18.244], [-0.545, -2.652, 18.258], [-3.583, -11.544, 18.26], [-4.146, -8.893, 18.255], [-4.632, -6.219, 18.29], [-2.565, -8.608, 20.426], [-3.082, -5.923, 20.426], [-2.049, -11.292, 20.426], [-0.499, -6.818, 20.426], [-1.015, -4.134, 20.426], [0.018, -9.503, 20.426], [-4.632, -10.397, 20.426], [-5.148, -7.713, 20.426], [-4.115, -13.082, 20.426], [-1.532, -9.801, 22.582], [-2.049, -7.116, 22.582], [-2.565, -4.432, 22.582], [0.534, -8.011, 22.582], [0.018, -5.327, 22.582], [-0.499, -2.642, 22.582], [-3.598, -11.59, 22.582], [-4.115, -8.906, 22.582], [-4.632, -6.222, 22.582]]}, "structure_relaxed_by_DFT": {"cell_angstrom": [[-6.199, -5.369, 0.0], [1.55, -8.053, 0.0], [0.0, 0.0, 28.082]], "elements": ["B", "B", "B", "B", "B", "B", "B", "B", "B", "B", "B", "B", "B", "B", "Nb", "Nb", "Nb", "Nb", "Nb", "Nb", "Nb", "B", "B", "B", "B", "B", "B", "B", "B", "B", "B", "B", "B", "B", "B", "Nb", "Nb", "Nb", "Nb", "Nb", "Nb", "Nb", "B", "B", "B", "B", "B", "B", "B", "B", "B", "B", "B", "B", "B", "B", "Nb", "Nb", "Nb", "Nb", "Nb", "Nb", "Nb", "Os", "Os", "Os", "Os", "Os", "Os", "Os", "Os", "Os", "Os", "Os", "Os", "Os", "Os", "Os", "Os", "Os", "Os", "Os", "Os", "Os", "Os", "Os", "Os", "Os", "Os", "Os", "Os", "Os", "Os", "Os", "Os", "Os", "Os", "Os", "Os"], "positions_angstrom": [[-3.1, -8.948, 5.5], [-4.65, -6.264, 5.5], [-1.55, -6.264, 5.5], [-3.1, -3.58, 5.5], [-0.0, -3.58, 5.5], [-0.0, -8.948, 5.5], [-4.65, -11.633, 5.5], [-1.55, -9.843, 5.5], [-3.1, -7.159, 5.5], [0.0, -7.159, 5.5], [-1.55, -4.474, 5.5], [-4.65, -9.843, 5.5], [0.0, -1.79, 5.5], [-4.65, -4.474, 5.5], [-3.1, -10.738, 7.157], [-4.65, -8.054, 7.157], [-1.55, -8.054, 7.157], [-3.1, -5.369, 7.157], [0.0, -5.369, 7.157], [-1.55, -2.685, 7.157], [0.0, -0.0, 7.157], [-3.1, -8.948, 8.788], [-4.65, -6.264, 8.788], [-1.55, -6.264, 8.788], [-3.1, -3.579, 8.788], [0.0, -3.579, 8.788], [0.0, -8.948, 8.788], [-4.65, -11.633, 8.788], [-1.55, -9.843, 8.788], [-3.1, -7.158, 8.788], [0.0, -7.158, 8.788], [-1.55, -4.474, 8.788], [-4.65, -9.843, 8.788], [0.0, -1.79, 8.788], [-4.65, -4.474, 8.788], [-3.101, -10.74, 10.438], [-4.643, -8.049, 10.438], [-1.551, -8.049, 10.438], [-3.105, -5.366, 10.438], [0.0, -5.368, 10.447], [-1.546, -2.683, 10.438], [0.002, -0.005, 10.438], [-3.087, -8.949, 12.095], [-4.648, -6.262, 12.15], [-1.557, -6.253, 12.128], [-3.102, -3.566, 12.093], [0.012, -3.575, 12.128], [-0.006, -8.955, 12.092], [-4.652, -11.643, 12.128], [-1.55, -9.84, 12.133], [-3.095, -7.143, 12.128], [-0.002, -7.156, 12.099], [-1.547, -4.468, 12.099], [-4.646, -9.845, 12.097], [0.011, -1.798, 12.126], [-4.662, -4.475, 12.124], [-3.128, -10.728, 13.722], [-4.566, -8.113, 13.707], [-1.523, -8.031, 13.718], [-3.092, -5.263, 13.708], [0.003, -5.364, 13.702], [-1.547, -2.707, 13.717], [-0.088, -0.044, 13.707], [-2.603, -8.667, 16.032], [-3.098, -6.027, 16.104], [-1.99, -11.305, 16.03], [-0.462, -6.85, 15.993], [-1.057, -4.173, 15.992], [-0.012, -9.461, 16.026], [-4.643, -10.358, 15.993], [-5.227, -7.659, 16.096], [-4.027, -13.052, 16.091], [-1.534, -9.811, 18.188], [-2.033, -7.143, 18.213], [-2.56, -4.462, 18.207], [0.546, -8.004, 18.205], [0.015, -5.337, 18.198], [-0.525, -2.66, 18.21], [-3.598, -11.575, 18.211], [-4.14, -8.912, 18.207], [-4.637, -6.23, 18.231], [-2.568, -8.616, 20.334], [-3.085, -5.932, 20.334], [-2.052, -11.3, 20.334], [-0.502, -6.826, 20.334], [-1.018, -4.142, 20.334], [0.015, -9.511, 20.334], [-4.635, -10.406, 20.334], [-5.151, -7.721, 20.334], [-4.118, -13.09, 20.334], [-1.535, -9.809, 22.489], [-2.052, -7.125, 22.489], [-2.568, -4.44, 22.489], [0.532, -8.02, 22.489], [0.015, -5.335, 22.489], [-0.502, -2.651, 22.489], [-3.602, -11.599, 22.489], [-4.118, -8.914, 22.489], [-4.635, -6.23, 22.489]]}, "run_times": ["search of a film's placings with PET-MAD (99 atoms): 37 s on 16 vCPUs (Intel Xeon).", "r²SCAN+rVV10 relaxation of a slab, 5 runs (36 to 99 atoms): 34 to 261 s each on 16 vCPUs (AMD EPYC, Intel Xeon)."]}